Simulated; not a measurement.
{"material": "ZrO2 with Mo on 6.25% of the cation sites and compensating vacancies on 3.12% of the cation sites, stress-free", "series": ["Fluorite oxides with 2 Mo on cation sites and 1 cation vacancy, in a cell of 32 formula units, stress-free: the host changes", "ZrO2 with 2n Mo on cation sites and n cation vacancies, in a cell of 32 formula units, stress-free: the number n changes"], "method": "Plane-wave PAW DFT in our DFT code, with static nuclei, in a neutral periodic cell of 32 formula units, Zr29Mo2O64. Structures were searched with the learned potential PET-MAD, which also proposed the steps, and relaxed on r²SCAN+rVV10's forces at the k-point (¼, ¼, ¼). Values in r²SCAN, PBEsol and LDA are each relaxed again in that functional, on its own lattice, and HSE06's are single points on the r²SCAN+rVV10 structures. Energies, gaps and charges are taken on four k-points that include Γ, after a search for lower electronic states, which also tries spin in the main method, and in the others if the gap is narrow. A gap is between the last filled and the first empty level there, a defect's included. The smooth cutoff is centred at 570 eV, or 510 eV in HSE06. The cell's edges are free and its angles held, but for the monoclinic phase's own. The polar phase's long axis is a, its polar and spacer layers alternate along b, and its polar axis is c. Space groups are those of the pure oxides. Each phase was tested for a plateau by relaxing its atoms further, towards 0.001 eV/Å, and then its cell if they moved, and any fall of over 0.5 meV per formula unit was kept. The cations are in one fixed quasi-random arrangement. Coordinations are Hoppe's effective ones, with their weighted bond lengths. PET-MAD tried each compensating vacancy or guest anion on each site in turn, separately in each stress-free phase. The search for the tetragonal phase leans against forms in which Hf and Zr lose their eighth bond, and of two searches for a sevenfold phase, one that keeps it whole is preferred to one that half collapses. Two cells' levels are lined up by the mean electrostatic potential at their O atoms. There is no vibrational, surface or interface energy.", "known_errors": ["The checks against measurements give mean differences, for r²SCAN+rVV10 unless another method is named. Our marks were set beforehand. A value's is in brackets, and changes between compositions or stresses have to be within 50% of their size, with 80% going the right way.", "The polar phase's lattice constants, against measured ones of HfO2 with Ce, Y or Zr and of ZrO2: 0.6% off on 16 values (mark 1%). This met our marks.", "The HSE06 gap, against a film of Hf0.5Zr0.5O2: 6% too high on 1 value (mark 10%). This met our marks.", "The tetragonal phase's energy over the monoclinic's at 0 K, against the heats of that change in hot HfO2 and ZrO2: 28% too high on 2 values (mark 30%); the change is 98% off. This missed our marks.", "Whether the dopants with which one lab found a high remanent polarisation (Y, La, Sr, Ba, Nd, Sm and Er) favour polar over monoclinic HfO2, at 6.25%, more than those with a low one (Al, Ga, In, Mg, Co and Ni): 42 of 42 pairs go the right way. This met our marks. The order within either group wasn't tested.", "Which way HfO2's phases move with more Y, Sr, Ba, Mg or Ce, against experiment: 5 of 6 go the right way. This met our marks. The wrong one is Mg's.", "Other dopants weren't checked, nor the effects of vacancies or strain.", "VASP's r²SCAN+rVV10 differs by 6% on 23 energies (of 36 meV per formula unit on average).", "In undoped crystals, on 33 energies (of 47 meV per formula unit on average), the differences from the RPA are 6% for r²SCAN+rVV10, 33% for r²SCAN, 13% for PBEsol, 35% for LDA and 50% for HSE06.", "A doped cell's stress-free phases are searched twice, the second time harder. So a lower form may remain.", "Another quasi-random arrangement of the dopants changed 84 energies between phases by 24% on average, and 28 meV per formula unit at most."], "energy_over_the_polar_phase_meV_per_formula_unit": {"monoclinic (P2₁/c)": {"r²SCAN+rVV10": -33.1, "r²SCAN": -46.5, "PBEsol": -50.8, "LDA": -38.7, "HSE06": -58.6, "methods_agree_on_the_sign": "yes"}, "antipolar orthorhombic (Pbca)": {"r²SCAN+rVV10": -5.6, "r²SCAN": 0.3, "PBEsol": -4.1, "LDA": -7.6, "HSE06": 4.0, "methods_agree_on_the_sign": "no"}, "tetragonal (P4₂/nmc)": {"r²SCAN+rVV10": -2.0, "r²SCAN": -2.5, "PBEsol": -0.1, "LDA": -6.2, "HSE06": -7.5, "methods_agree_on_the_sign": "too close to tell"}}, "lowest_of_these": {"r²SCAN+rVV10": "monoclinic", "r²SCAN": "monoclinic", "PBEsol": "monoclinic", "LDA": "monoclinic", "HSE06": "monoclinic"}, "r²SCAN+rVV10_over_the_polar_phase_in_two_other_quasi_random_arrangements_searched_once_meV_per_formula_unit": [{"monoclinic": -34.8, "antipolar": -3.6, "tetragonal": 1.9}, {"monoclinic": -29.8, "antipolar": -10.7, "tetragonal": -8.4}], "changes": {"from": "ZrO2, stress-free", "the monoclinic (P2₁/c) phase's energy over the polar phase's, in meV per formula unit": {"r²SCAN+rVV10": 1.1, "r²SCAN": 3.9, "PBEsol": 1.9, "LDA": 0.8, "HSE06": 4.1, "methods_agree_on_the_sign": "too close to tell"}, "the antipolar orthorhombic (Pbca) phase's energy over the polar phase's, in meV per formula unit": {"r²SCAN+rVV10": 8.2, "r²SCAN": 10.3, "PBEsol": 7.1, "LDA": 5.6, "HSE06": 11.4, "methods_agree_on_the_sign": "yes"}, "the tetragonal (P4₂/nmc) phase's energy over the polar phase's, in meV per formula unit": {"r²SCAN+rVV10": -28.8, "r²SCAN": -32.9, "PBEsol": -26.1, "LDA": -16.3, "HSE06": -39.2, "methods_agree_on_the_sign": "yes"}, "the polar phase's gap, in eV": {"r²SCAN+rVV10": -2.19, "r²SCAN": -2.18, "PBEsol": -1.94, "LDA": -1.98, "HSE06": -2.31, "methods_agree_on_the_sign": "yes"}, "the polar phase's last filled and first empty levels, in eV": {"HSE06": [0.27, -2.04]}}, "phases": {"polar orthorhombic (Pca2₁)": {"search": "PET-MAD relaxed 91 starts, of which 86 kept this phase, and r²SCAN+rVV10 refined 13.", "r²SCAN+rVV10": {"a_b_c_A": [5.281, 5.038, 5.069], "volume_per_cation_site_A3": 33.72, "by_element": {"Mo": {"coordination": 5.4, "bond_A": 1.913, "bader_charge_e": 2.85}, "Zr": {"coordination": 6.6, "bond_A": 2.14, "bader_charge_e": 2.69}, "O": {"coordination": 3.2, "bond_A": 2.114, "bader_charge_e": -1.31}}, "mean_anion_shifts_from_fluorite_A": {"tetragonal_along_a": 0.372, "polar_along_c": 0.294, "antipolar_along_c": 0.301}, "rms_shift_from_the_pure_phase_A": 0.14}, "r²SCAN": {"a_b_c_A": [5.305, 5.052, 5.086]}, "PBEsol": {"a_b_c_A": [5.264, 5.028, 5.058]}, "LDA": {"a_b_c_A": [5.214, 4.992, 5.014]}, "gap_eV": {"r²SCAN+rVV10": 2.21, "r²SCAN": 2.22, "PBEsol": 1.93, "LDA": 1.92, "HSE06": 3.21}, "lowest_sites_found": [{"what": "cation vacancy", "bonded_sites": ["O", "O", "O", "O", "O", "O", "O"], "nearest_dopant_A": 3.5}]}, "monoclinic (P2₁/c)": {"search": "PET-MAD relaxed 91 starts, of which 91 kept this phase, and r²SCAN+rVV10 refined 9.", "r²SCAN+rVV10": {"a_b_c_A": [5.256, 5.115, 5.225], "angles_deg": [90.0, 90.0, 99.2], "volume_per_cation_site_A3": 34.67, "by_element": {"Mo": {"coordination": 4.9, "bond_A": 1.895, "bader_charge_e": 2.83}, "Zr": {"coordination": 6.7, "bond_A": 2.139, "bader_charge_e": 2.68}, "O": {"coordination": 3.3, "bond_A": 2.118, "bader_charge_e": -1.3}}}, "r²SCAN": {"a_b_c_A": [5.301, 5.144, 5.219], "angles_deg": [90.0, 90.0, 99.5]}, "PBEsol": {"a_b_c_A": [5.264, 5.118, 5.204], "angles_deg": [90.0, 90.0, 99.7]}, "LDA": {"a_b_c_A": [5.205, 5.073, 5.173], "angles_deg": [90.0, 90.0, 99.5]}, "gap_eV": {"r²SCAN+rVV10": 2.23, "r²SCAN": 2.25, "PBEsol": 1.94, "LDA": 1.91, "HSE06": 3.21}, "last_filled_and_first_empty_levels'_shifts_from_the_polar_phase_eV": {"HSE06": [-0.09, -0.08]}, "lowest_sites_found": [{"what": "cation vacancy", "bonded_sites": ["O", "O", "O", "O", "O", "O", "O"], "nearest_dopant_A": 3.3}]}, "antipolar orthorhombic (Pbca)": {"search": "PET-MAD relaxed 91 starts, of which 91 kept this phase, and r²SCAN+rVV10 refined 6.", "r²SCAN+rVV10": {"a_b_c_A": [5.247, 5.01, 5.073], "volume_per_cation_site_A3": 33.34, "by_element": {"Mo": {"coordination": 5.7, "bond_A": 1.95, "bader_charge_e": 2.83}, "Zr": {"coordination": 6.7, "bond_A": 2.144, "bader_charge_e": 2.69}, "O": {"coordination": 3.2, "bond_A": 2.121, "bader_charge_e": -1.31}}}, "r²SCAN": {"a_b_c_A": [5.256, 5.025, 5.09]}, "PBEsol": {"a_b_c_A": [5.235, 5.001, 5.062]}, "LDA": {"a_b_c_A": [5.198, 4.964, 5.017]}, "gap_eV": {"r²SCAN+rVV10": 2.35, "r²SCAN": 2.35, "PBEsol": 2.08, "LDA": 2.08, "HSE06": 3.34}, "last_filled_and_first_empty_levels'_shifts_from_the_polar_phase_eV": {"HSE06": [-0.19, -0.05]}, "lowest_sites_found": [{"what": "cation vacancy", "bonded_sites": ["O", "O", "O", "O", "O", "O", "O"], "nearest_dopant_A": 3.5}]}, "tetragonal (P4₂/nmc)": {"search": "PET-MAD relaxed 99 starts, of which 99 kept this phase, and r²SCAN+rVV10 refined 12.", "r²SCAN+rVV10": {"a_b_c_A": [5.214, 5.081, 5.096], "volume_per_cation_site_A3": 33.75, "by_element": {"Mo": {"coordination": 4.5, "bond_A": 1.835, "bader_charge_e": 2.83}, "Zr": {"coordination": 6.6, "bond_A": 2.145, "bader_charge_e": 2.7}, "O": {"coordination": 3.0, "bond_A": 2.107, "bader_charge_e": -1.31}}, "rms_shift_from_the_pure_phase_A": 0.23, "share_of_Hf_and_Zr_with_eight_bonds_of_those_that_vacancies_allow": 0.76}, "r²SCAN": {"a_b_c_A": [5.24, 5.092, 5.11]}, "PBEsol": {"a_b_c_A": [5.194, 5.07, 5.088]}, "LDA": {"a_b_c_A": [5.124, 5.029, 5.044]}, "gap_eV": {"r²SCAN+rVV10": 2.48, "r²SCAN": 2.54, "PBEsol": 2.23, "LDA": 2.08, "HSE06": 3.49}, "last_filled_and_first_empty_levels'_shifts_from_the_polar_phase_eV": {"HSE06": [-0.13, 0.15]}, "lowest_sites_found": [{"what": "cation vacancy", "bonded_sites": ["O", "O", "O", "O", "O", "O", "O", "O"], "nearest_dopant_A": 3.6}]}, "non-polar orthorhombic (Pbcn)": {"search": "PET-MAD relaxed 133 starts, of which 44 kept this phase, and r²SCAN+rVV10 refined 6.", "not_found": "In r²SCAN+rVV10 it relaxed to a structure nearer to the tetragonal phase. It ended 0.24 Å rms from the pure tetragonal phase, with 0 atoms over 0.7 Å from its sites, and 14% of the way to the polar phase. That end lies at +42.8 meV per formula unit from the polar phase."}}, "r²SCAN+rVV10_structure_of_the_polar_phase": {"cell_A": [[10.562, 0.0, 0.0], [0.0, 10.076, 0.0], [0.0, 0.0, 10.139]], "fractional_positions": {"Mo": "0.0237 0.0002 0.0118; 0.2306 0.5180 0.2476", "Zr": "0.0162 0.0027 0.5066; 0.9888 0.2423 0.2538; 0.9801 0.2437 0.7513; 0.0091 0.5182 0.0022; 0.0122 0.5142 0.4861; 0.9797 0.7435 0.7335; 0.2393 0.0120 0.2542; 0.2356 0.0064 0.7510; 0.2622 0.2455 0.9980; 0.2629 0.2419 0.5016; 0.2277 0.5088 0.7464; 0.2682 0.7417 0.9964; 0.2616 0.7373 0.4930; 0.5142 0.0109 0.0032; 0.5160 0.0047 0.5019; 0.4937 0.2423 0.2575; 0.4831 0.2421 0.7493; 0.5152 0.5096 0.9974; 0.5183 0.5040 0.5006; 0.4848 0.7416 0.2492; 0.4832 0.7385 0.7458; 0.7371 0.0004 0.2502; 0.7316 0.0082 0.7550; 0.7656 0.2442 0.0008; 0.7678 0.2369 0.4997; 0.7378 0.5100 0.2479; 0.7362 0.5113 0.7514; 0.7641 0.7420 0.0094; 0.7697 0.7354 0.4971", "O": "0.1419 0.1529 0.1328; 0.1186 0.1418 0.3787; 0.1343 0.1455 0.6323; 0.1028 0.1361 0.8901; 0.0681 0.4178 0.1902; 0.1855 0.4079 0.4152; 0.0665 0.4085 0.6714; 0.1771 0.4073 0.9229; 0.1534 0.6212 0.1180; 0.1301 0.6339 0.3645; 0.1287 0.6447 0.6183; 0.1132 0.6558 0.8740; 0.0667 0.9205 0.1593; 0.1841 0.9095 0.4293; 0.0674 0.9170 0.6947; 0.1847 0.9187 0.9407; 0.3871 0.1220 0.1288; 0.3676 0.1044 0.3777; 0.3828 0.1048 0.6263; 0.3594 0.1101 0.8777; 0.3089 0.3652 0.1909; 0.4337 0.3353 0.4352; 0.3154 0.3419 0.6802; 0.4297 0.3420 0.9335; 0.3825 0.6064 0.1263; 0.3614 0.5940 0.3647; 0.3806 0.6047 0.6188; 0.3643 0.6049 0.8727; 0.3120 0.8417 0.1793; 0.4326 0.8325 0.4322; 0.3113 0.8369 0.6809; 0.4309 0.8420 0.9286; 0.6410 0.1405 0.1267; 0.6170 0.1402 0.3776; 0.6320 0.1433 0.6260; 0.6091 0.1463 0.8778; 0.5652 0.4079 0.1775; 0.6802 0.4013 0.4305; 0.5657 0.4116 0.6840; 0.6832 0.4121 0.9316; 0.6267 0.6479 0.1239; 0.6125 0.6385 0.3724; 0.6334 0.6427 0.6230; 0.6138 0.6444 0.8736; 0.5571 0.9144 0.1854; 0.6847 0.9057 0.4312; 0.5609 0.9101 0.6816; 0.6801 0.9129 0.9363; 0.9015 0.1046 0.1134; 0.8714 0.0965 0.3720; 0.8829 0.1029 0.6261; 0.8571 0.1155 0.8727; 0.8176 0.3295 0.1880; 0.9364 0.3339 0.4345; 0.8136 0.3377 0.6820; 0.9312 0.3494 0.9292; 0.8658 0.5866 0.1138; 0.8598 0.5944 0.3798; 0.8808 0.5959 0.6253; 0.8693 0.6230 0.8722; 0.8075 0.8414 0.1759; 0.9425 0.8237 0.4921; 0.8050 0.8331 0.7000; 0.9388 0.8687 0.9343"}}, "run_times": ["one phase's search with PET-MAD, and its r²SCAN+rVV10 relaxations in our DFT code, 3 runs (95 atoms): 747 to 1,193 s each on 4 vCPUs (AMD EPYC).", "one phase's search with PET-MAD, and its r²SCAN+rVV10 relaxations in our DFT code, 17 runs (95 atoms): 481 to 2,783 s each on 8 vCPUs (AMD EPYC).", "tighter r²SCAN+rVV10 relaxations of the phases in our DFT code, 12 runs (95 atoms): 43 to 136 s each on 8 vCPUs (AMD EPYC, Intel Xeon).", "r²SCAN+rVV10 single points in our DFT code, with a search for lower electronic states and Bader charges (95 atoms): 1,003 s on 16 vCPUs (AMD EPYC).", "the phases, bands and saddle relaxed again in r²SCAN, in our DFT code, with steps from PET-MAD (95 atoms): 2,073 s on 8 vCPUs (AMD EPYC).", "tighter r²SCAN relaxations of the phases in our DFT code (95 atoms): 177 s on 8 vCPUs (AMD EPYC).", "r²SCAN single points in our DFT code, with a search for lower electronic states (95 atoms): 344 s on 16 vCPUs (AMD EPYC).", "the phases, bands and saddle relaxed again in PBEsol, in our DFT code, with steps from PET-MAD (95 atoms): 1,506 s on 8 vCPUs (AMD EPYC).", "tighter PBEsol relaxations of the phases in our DFT code (95 atoms): 879 s on 8 vCPUs (Intel Xeon).", "PBEsol single points in our DFT code, with a search for lower electronic states (95 atoms): 112 s on 16 vCPUs (AMD EPYC).", "the phases, bands and saddle relaxed again in LDA, in our DFT code, with steps from PET-MAD (95 atoms): 3,617 s on 8 vCPUs (AMD EPYC).", "tighter LDA relaxations of the phases in our DFT code (95 atoms): 135 s on 8 vCPUs (AMD EPYC).", "LDA single points in our DFT code, with a search for lower electronic states (95 atoms): 97 s on 16 vCPUs (AMD EPYC).", "HSE06 single points in our DFT code, with a search for lower electronic states, 2 runs (95 atoms): 62 to 81 s each on one H100.", "r²SCAN+rVV10 single points in our DFT code, with a search for lower electronic states, 3 runs (95 atoms): 57 to 154 s each on 16 vCPUs (AMD EPYC)."]}